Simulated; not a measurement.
{"formula": "BaZnGaF7", "space_group": "P2_1/c", "property": "electronic permittivity and Born charges", "method": {"name": "HSE06 perturbation theory, with the ions held, on the structure from r²SCAN", "program": "dft", "known_error": "In our tests of HSE06 on 19 crystals without moments, the electronic permittivity was typically 2% from the measured one, and at worst 35% too low."}, "notes": ["The indices and the reflectance, at normal incidence, hold well below the gap and above the vibrations, and the polarisability is by Clausius and Mossotti's relation. A single permittivity is a mean over directions, and the single index and the reflectance follow from the mean electronic permittivity. The principal indices are listed lowest first, and the birefringence is their spread.", "Tensors have x along a and y in the plane of a and b, and a Born tensor is that of the atom at its site's listed position, with a row for each direction of the field. An element's sites are numbered in the structure's order.", "The structure's stability wasn't tested in HSE06.", "The remaining notes are on the crystal's structure and ground state.", "The gap of a halide in r²SCAN is typically 25 to 35% too narrow, by our tests."], "values": {"electronic_permittivity": 2.29, "refractive_index": 1.51, "principal_refractive_indices": [1.502, 1.517, 1.519], "birefringence": 0.018, "reflectance_below_the_gap": 0.042, "electronic_polarisability_Å3_per_formula_unit": 9.39, "electronic_permittivity_tensor": [[2.26, 0, 0.02], [0, 2.31, 0], [0.02, 0, 2.29]], "born_charges_e": [{"site": "Ba", "mean": 2.67, "tensor": [[2.51, -0.01, 0.06], [0, 2.8, -0.02], [0.03, -0.03, 2.69]]}, {"site": "Zn", "mean": 2.31, "tensor": [[2.27, 0.08, 0.03], [-0.04, 2.32, -0.02], [0.04, -0.07, 2.34]]}, {"site": "Ga", "mean": 3.05, "tensor": [[3.05, -0.07, 0.02], [-0.01, 3.08, 0.01], [0.06, -0.05, 3.0]]}, {"site": "F1", "mean": -1.15, "tensor": [[-1.27, -0.27, 0.15], [-0.26, -1.11, 0.07], [0.17, 0.11, -1.08]]}, {"site": "F2", "mean": -1.17, "tensor": [[-1.0, -0.19, -0.02], [-0.16, -1.52, -0.16], [-0.03, -0.19, -0.99]]}, {"site": "F3", "mean": -1.15, "tensor": [[-1.0, -0.11, -0.18], [-0.09, -1.49, 0.08], [-0.19, 0.06, -0.96]]}, {"site": "F4", "mean": -1.16, "tensor": [[-1.16, -0.02, -0.01], [-0.04, -1.06, -0.06], [0.01, -0.05, -1.24]]}, {"site": "F5", "mean": -1.11, "tensor": [[-0.93, -0.13, 0.22], [-0.12, -0.88, 0.07], [0.16, 0.04, -1.52]]}, {"site": "F6", "mean": -1.15, "tensor": [[-1.22, 0.25, 0.07], [0.26, -0.97, 0.17], [0.08, 0.18, -1.26]]}, {"site": "F7", "mean": -1.14, "tensor": [[-1.25, 0.29, -0.34], [0.25, -1.17, 0.01], [-0.33, 0.03, -0.99]]}]}, "structure": {"cell": {"a": 5.381, "b": 10.792, "c": 9.053, "beta": 94.91}, "sites": [["Ba", "4e", 0.2221, 0.1682, 0.0406], ["Zn", "4e", 0.1825, 0.5631, 0.1145], ["Ga", "4e", 0.31, 0.6204, 0.7388], ["F", "4e", 0.0152, 0.5209, 0.7254], ["F", "4e", 0.1106, 0.7329, 0.2096], ["F", "4e", 0.1509, 0.095, 0.5018], ["F", "4e", 0.2886, 0.5919, 0.5304], ["F", "4e", 0.3327, 0.6511, 0.9431], ["F", "4e", 0.4007, 0.2112, 0.7798], ["F", "4e", 0.4997, 0.5294, 0.2376]], "relaxed_in": "r²SCAN", "starting_structure": "a measured one from the Crystallography Open Database"}, "ground_state": {"method": "r²SCAN", "program": "dft", "energy_above_hull_meV_per_atom": 0, "magnetic_order": "none"}, "run_times": {"this_property": ["HSE06 single point (40 atoms, 6 k-points): 23 s on 16 vCPUs (AMD EPYC).", "HSE06 DFPT permittivity and Born charges with their ground state (40 atoms, 6 k-points, further k-points of its own for the field's response): 2.5 min on 16 vCPUs (AMD EPYC).", "Together these used 47 vCPU-minutes."]}}